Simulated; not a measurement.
{"formula": "YAuSnS3", "space_group": "Cmcm", "property": "elastic stiffness", "method": {"name": "r²SCAN, from the stresses under strains of about 1% with the atoms relaxed, at 0 K", "program": "dft", "known_error": "In our tests of r²SCAN on semiconductors and insulators without moments, the bulk modulus was typically 6% from the measured one (167 crystals), and the shear modulus 4%, mostly too high (57)."}, "notes": ["The constants are the independent ones, in Voigt's notation, with x along a and y in the plane of a and b.", "The first three moduli are a polycrystal's, as Hill's means of Reuss's and Voigt's bounds, and they give the sound speeds and the Debye temperature. The hydrostatic bulk modulus is a single crystal's, in the limit of zero pressure. The minimum conductivity is Cahill's estimate of what vibrations alone would carry in the same solid fully disordered, at high temperature, and isn't the crystal's.", "An elastically stable crystal can still have unstable vibrations.", "The values leave out spin–orbit coupling."], "structure": {"cell": {"a": 4.049, "b": 14.152, "c": 10.207}, "sites": [["Y", "4a", 0, 0, 0], ["Au", "4c", 0, 0.3472, 0.25], ["Sn", "4c", 0, 0.6923, 0.25], ["S", "4c", 0, 0.066, 0.25], ["S", "8f", 0, 0.369, 0.0235]], "relaxed_in": "r²SCAN", "starting_structure": "a calculated one from the Open Quantum Materials Database"}, "values": {"bulk_modulus_GPa": 48.2, "shear_modulus_GPa": 22.4, "young_modulus_GPa": 58.1, "poisson_ratio": 0.3, "elastically_stable": true, "elastic_constants_GPa": {"C11": 78.4, "C12": 30.4, "C13": 31.3, "C22": 55.0, "C23": 28.4, "C33": 153, "C44": 12.1, "C55": 20.4, "C66": 26.2}, "density_g_per_cm3": 5.69, "hydrostatic_bulk_modulus_GPa": 44.6, "bulk_modulus_bounds_GPa": [44.6, 51.9], "shear_modulus_bounds_GPa": [19.9, 24.8], "universal_anisotropy_index": 1.4, "bulk_over_shear_modulus": 2.15, "young_moduli_along_x_y_z_GPa": [59.8, 41.3, 135], "linear_compressibilities_along_x_y_z_per_TPa": [6.56, 13.1, 2.75], "longitudinal_sound_speed_km_per_s": 3.71, "transverse_sound_speed_km_per_s": 1.98, "mean_sound_speed_km_per_s": 2.22, "debye_temperature_K": 228, "minimum_lattice_thermal_conductivity_W_per_m_K": 0.51}, "ground_state": {"method": "r²SCAN", "program": "dft", "energy_above_hull_meV_per_atom": 46, "magnetic_order": "none"}, "notes_on_the_results": {"notes": ["The remaining notes are on the crystal's structure and ground state.", "At its size, the gap in r²SCAN is typically 20 to 40% too narrow, by our tests, and can be under half the real one."]}, "run_times": {"this_property": ["r²SCAN relaxation in a fixed cell for the elastic constants, 7 runs (12 atoms, 80 k-points): from 7 s (1 step) to 19 s (5 steps) on 16 vCPUs (AMD EPYC), summing to 1.7 min."]}}